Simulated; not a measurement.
{"formula": "MgGa2SnN4", "space_group": "I-42m", "property": "piezoelectric response", "method": {"name": "r²SCAN, from the Berry phases and stresses of strained cells, the Born charges and the vibrations at Γ, at 0 K", "program": "dft", "known_error": "In our tests of r²SCAN on three crystals like wurtzite, d₃₃ was 2 to 20% from the measured one, and a soft crystal's coefficients, or those whose electrons' and atoms' parts largely cancel, can be much further off."}, "notes": ["The coefficients are the independent ones of one domain, in Voigt's notation, with x along a and y in the plane of a and b. e is for a held strain, and d for a free crystal.", "The values leave out spin–orbit coupling.", "The remaining notes are on the crystal's structure and ground state.", "The gap in r²SCAN is typically 20 to 30% too narrow, by our tests."], "structure": {"cell": {"a": 4.642, "c": 9.333}, "sites": [["Mg", "2a", 0, 0, 0], ["Ga", "4d", 0, 0.5, 0.25], ["Sn", "2b", 0, 0, 0.5], ["N", "8i", 0.2499, 0.2499, 0.1336]], "relaxed_in": "r²SCAN", "starting_structure": "a calculated one from the Alexandria database"}, "values": {"largest_longitudinal_e_C_per_m2": 0.58, "largest_longitudinal_d_pC_per_N": 2.3, "largest_shear_d_pC_per_N": 4.4, "size_of_hydrostatic_d_pC_per_N": 0.0, "largest_longitudinal_g_mV_m_per_N": 25.5, "largest_thickness_coupling_k2_percent": 1.1, "largest_shear_thickness_coupling_k2_percent": 2.6, "largest_clamped_film_e31f_C_per_m2": 0.54, "largest_harvesting_figure_GPa": 3.3, "e_C_per_m2": {"e14": 0.54, "e36": 0.42}, "d_pC_per_N": {"d14": 4.4, "d36": 3.3}, "elastic_constants_GPa": {"C11": 221, "C12": 132, "C13": 133, "C33": 236, "C44": 123, "C66": 127}}, "ground_state": {"method": "r²SCAN", "program": "dft", "energy_above_hull_meV_per_atom": 44, "magnetic_order": "none"}, "notes_on_the_results": {"notes": ["The longitudinal e is largest in size along (x, y, z) = (0.58, 0.58, 0.58), at +0.58 C/m². Of that, −0.85 comes from the electrons with the atoms held, and +1.43 from the atoms' shifts, to which the vibration at 521 cm⁻¹ (83% N and 11% Ga, by kinetic energy) gives +0.88.", "A plate's most nearly longitudinal thickness vibration has a coupling k² of up to 1.1%, with the plate's normal along (x, y, z) = (0.58, 0.58, 0.57). Along it, the static permittivity with the cell held is 10.1, and the stiffness against stretching is 329 GPa. A shear thickness vibration's k² is up to 2.6%, with the normal along the lattice's [110]. Its motion is along (x, y, z) = (0.00, 0.00, 1.00), with an e of 0.54 C/m² in size and a stiffness at zero field of 123 GPa. The static permittivity along that normal is 10.1.", "In a film that its substrate holds in the plane, the transverse coefficient e₃₁,f, which is the charge on its faces for a stretch in the plane, is up to 0.54 C/m² in size, with the film's normal along a. With that normal, e₃₁,f is −0.54 C/m² for a stretch along (x, y, z) = (0.00, 0.71, −0.71), against +0.54 for one across that. Of the −0.54, +0.71 comes from the electrons with the atoms held, and −1.25 from the atoms' shifts, to which the vibration at 521 cm⁻¹ (83% N and 11% Ga, by kinetic energy) gives −1.14. The harvesting figure e₃₁,f²/ε is up to 3.3 GPa, with the normal along a, where the film's relative permittivity is 10.1.", "In size, the largest longitudinal d is 2.3 pC/N, along (x, y, z) = (0.58, 0.58, 0.58). The largest voltage coefficient g of a plate with electrodes on its faces, which is d over the free crystal's permittivity, both along its normal, is 25.5 mV m/N, along (x, y, z) = (0.58, 0.58, 0.58). The largest shear coefficient of any cut is 4.4 pC/N in size, with the field along a, and the shear in the plane normal to the field. The crystal isn't polar, so an equal pressure on all sides gives no polarisation."]}, "run_times": {"this_property": ["r²SCAN DFPT Γ-point phonons, permittivity and Born charges with their ground state (8 atoms, 128 k-points, further k-points of its own for the field's response): 4 s on one H100 GPU.", "r²SCAN single point with Berry-phase polarisation, 5 runs (8 atoms, 7×7×7 k-mesh): 30 to 43 s each on 4 vCPUs, summing to 3.1 min.", "Together these used 13 vCPU-minutes and 4 s of an H100."]}}